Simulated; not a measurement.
{"formula": "MgSnO3", "space_group": "R3c", "property": "surface energy and band edges", "of": {"face": "(1 1 -2 0)", "termination": "O, with 2 O at 0.26 Å beneath it as cut"}, "method": {"name": "r²SCAN on a slab, with HSE06 for the band edges that are marked so", "program": "dft", "known_error": "In our tests on ten faces, ionisation energies were on average 0.4 eV off in HSE06 and 0.8 in r²SCAN, and up to 1.1 and 1.7 too low (MgO), and seven faces' affinities 0.3 and 0.4 eV off on average, and up to 0.9 and 1.2; the surface energy is untested."}, "notes": ["The band edges are the crystal's own, and leave out the face's states in the gap.", "The cut breaks 9.4 Mg–O (2.04 to 2.18 Å) and 9.4 Sn–O (2.03 to 2.13 Å) bonds per nm², for the two new faces together.", "The slab is bare and stoichiometric. A learned potential (PET-OMat) chose its cut and starting positions, from which r²SCAN relaxed it, with its middle held. A reconstruction may have been missed.", "The values leave out spin–orbit coupling.", "The remaining notes are on the crystal's structure and ground state.", "The gap in r²SCAN is typically 20 to 30% too narrow, by our tests."], "values": {"surface_energy_J_per_m2": 1.79, "ionisation_energy_eV": 8.29, "electron_affinity_eV": 5.11, "ionisation_energy_hse06_eV": 9.04, "electron_affinity_hse06_eV": 4.9, "gap_at_face_eV": 1.78, "filled_surface_states_above_valence_top_eV": 1.24, "empty_surface_states_below_conduction_bottom_eV": 0.16, "tensile_surface_stress_averaged_over_directions_N_per_m": 1.1, "outer_atoms_move_out_from_slab_middle_A": {"O": -0.01}}, "structure": {"cell": {"a": 5.238, "c": 14.04}, "sites": [["Mg", "6a", 0, 0, 0], ["Sn", "6a", 0, 0, 0.2091], ["O", "18b", 0.0355, 0.3635, 0.2741]], "relaxed_in": "r²SCAN", "starting_structure": "a calculated one from the Alexandria database", "slab": {"atoms": 60, "thickness_A": 15.7, "surface_cell": {"a": 5.57, "b": 7.65, "gamma": 85.1}}}, "ground_state": {"method": "r²SCAN", "program": "dft", "energy_above_hull_meV_per_atom": 6, "magnetic_order": "none"}, "run_times": {"this_property": ["The learned potential PET-OMat, first guess at the structure, which DFT may not use (10 atoms): 11 s on 4 vCPUs (AMD EPYC).", "The learned potential PET-OMat, screening and relaxations of candidate slabs, 5 runs (at most 128 atoms): from 52 s (1 face) to 6.6 min (13 faces) on 16 vCPUs, summing to 11 min.", "r²SCAN relaxation in a fixed cell, 2 runs (9 k-points, cell with vacuum): 26 s (40 atoms, 6 steps) and 30 s (60 atoms, 4 steps) on 16 vCPUs (AMD EPYC).", "r²SCAN single point, 16 runs: from 14 s (50 atoms, 16 k-points, cell with vacuum) to 3.1 min (60 atoms, 88 k-points, cell with vacuum) on 16 vCPUs (AMD EPYC), summing to 14 min.", "r²SCAN single point, 6 runs: from 9 s (10 atoms, 120 k-points) to 31 s (40 atoms, 6 k-points, cell with vacuum) on 4 vCPUs (AMD EPYC), summing to 86 s.", "r²SCAN single point with band energies (60 atoms, 12 k-points, bands at 29 k-points, cell with vacuum): 51 s on 16 vCPUs (AMD EPYC).", "r²SCAN single point with band energies (10 atoms, 4×4×4 k-mesh, bands at 1 k-point): 7 s on 4 vCPUs (AMD EPYC).", "HSE06 single point with band energies (10 atoms, 4×4×4 k-mesh, bands at 2 k-points): 14 s on 16 vCPUs (AMD EPYC).", "HSE06 single point (40 atoms, 6 k-points, cell with vacuum): 4.3 min on 16 vCPUs (AMD EPYC).", "Together these used 8.6 vCPU-hours.", "These runs were for 6 cuts of its faces together."]}}